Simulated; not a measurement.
{"formula": "NbV4Sn", "space_group": "F-43m", "property": "magnetocrystalline anisotropy and orbital moments", "method": {"name": "r²SCAN with spin–orbit coupling, by second variation with a local stand-in for r²SCAN's exchange–correlation kernel in the spins' response", "program": "dft", "known_error": "We haven't tested its orbital moments against measurements."}, "notes": ["Orbital moments are means over a site's atoms, within atomic spheres, in second variation, and positive where parallel to the atom's spin.", "The finest k-mesh has 432 points, with 62 empty bands and a smearing of 0.1 eV."], "caution": "The crystal's structure or ground state is in some doubt; see the notes after the results.", "structure": {"cell": {"a": 7.156}, "sites": [["Nb", "4a", 0, 0, 0], ["V", "16e", 0.6274, 0.6274, 0.6274], ["Sn", "4c", 0.25, 0.25, 0.25]], "relaxed_in": "r²SCAN", "starting_structure": "a calculated one from the Alexandria database"}, "values": {"anisotropy_constant_MJ_per_m3": null, "spin_magnetisation_T": 0.12, "orbital_moments_μB": {"spins along a": {"V": -0.004}}}, "ground_state": {"method": "r²SCAN", "program": "dft", "energy_above_hull_meV_per_atom": 103, "magnetic_order": "ferromagnetic", "kind_of_order_is_decided_in_this_method": false}, "notes_on_the_results": {"notes": ["Spin–orbit coupling is added to the collinear state by second variation. In r²SCAN the spin moments within atomic spheres are Nb 0.07, V 0.16 μB.", "The crystal and its order are cubic, so to second order in the coupling no direction is favoured. The fourth-order constant that is left isn't calculated. In a metal it is usually some hundredths of a MJ/m³, but can be much more where an atom has a large orbital moment.", "The remaining notes are on the crystal's structure and ground state.", "The magnetic order is undecided, since the lowest states are too close to rank with confidence. DFT often gives a metal weak moments that the real one lacks, so this one's may not be real."]}, "run_times": {"this_property": ["r²SCAN single point with force-theorem magnetic anisotropy (6 atoms, 432 k-points, spin-polarised): 62 s on 4 vCPUs (Intel Xeon)."]}}